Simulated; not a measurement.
{"formula": "Ta5Se8", "space_group": "C2/m", "property": "relaxed structure and formation energy", "method": {"name": "r²SCAN", "program": "dft", "known_error": "On compounds other than oxides and halides in our tests, it missed measured formation enthalpies by 0.06 eV per atom and volumes by 1.6% on average. Its competing phases and elements may have used any of our builds. Put on one zero, their energies agreed within 0.13 meV per atom in nine of ten, but about one magnetic run in fifty ended in another state."}, "notes": ["A learned potential took the relaxation's first steps, and DFT finished it. No distortion of lower symmetry was looked for, except any that an order of spins or orbitals brings, so the crystal may be unstable against one.", "The values with spin–orbit coupling rest on a further run, with no atom moved and the spins started along c. All the others leave it out.", "The hull is built from a list of measured and predicted phases of these elements, in the same method. Most of those were relaxed by a learned potential and then loosely by DFT, which in a few left the potential's cell as it was.", "In our tests the cohesive energies of 22 transition metals missed by 0.4 eV per atom on average, and a compound carries its elements' errors in proportion.", "The states at the Fermi level are averaged over about 0.1 eV.", "A label such as Ta1 counts that element's sites, in the structure's order.", "The formation energy is relative to bcc Ta and trigonal Se.", "Our list of phases has no other structure of this formula, so none was compared.", "The magnetic orders were compared without spin–orbit coupling, which is strong on Ta, and can change which is lowest.", "r²SCAN can give a metal moments that are too large, or that the real one lacks, and can choose the wrong order."], "structure": {"cell": {"a": 12.376, "b": 7.289, "c": 8.609, "beta": 134.56}, "sites": [["Ta", "2a", 0, 0, 0], ["Ta", "4h", 0, 0.3072, 0.5], ["Ta", "4i", 0.2866, 0, 0.0652], ["Se", "4i", 0.0112, 0, 0.3175], ["Se", "4i", 0.427, 0, 0.6617], ["Se", "8j", 0.2061, 0.2571, 0.1721]], "relaxed_in": "r²SCAN", "before_relaxation": {"source": "a guess, made by putting other elements into another crystal's structure, and relaxing or resizing it with learned potentials", "space_group": "C2/m", "cell": {"a": 12.257, "b": 7.304, "c": 8.623, "beta": 134.28}, "sites": [["Ta", "2a", 0, 0, 0], ["Ta", "4h", 0, 0.3073, 0.5], ["Ta", "4i", 0.2832, 0, 0.0626], ["Se", "4i", 0.0173, 0, 0.3192], ["Se", "4i", 0.428, 0, 0.6621], ["Se", "8j", 0.2042, 0.2589, 0.1694]]}}, "values": {"formation_energy_eV_per_atom": -0.858, "energy_above_hull_meV_per_atom": 31, "cohesive_energy_eV_per_atom": 5.47, "band_gap_eV": 0.0, "states_at_fermi_level_per_eV_per_atom": 0.22, "unenhanced_sommerfeld_coefficient_mJ_per_K2_per_mol_of_atoms": 0.52, "density_g_per_cm3": 9.22, "volume_Å3_per_atom": 21.28, "magnetic_order": "antiferromagnetic", "kind_of_order_is_decided_in_this_method": true, "net_moment_μB_per_formula_unit": 0.0, "formation_energy_with_spin_orbit_eV_per_atom": -0.856, "band_gap_with_spin_orbit_eV": 0.0, "states_at_fermi_level_with_spin_orbit_per_eV_per_atom": 0.23, "dimensions_of_bonding": 3, "is_polar": false, "nearest_neighbours_Å": {"Ta–Se": 2.53}, "neighbours": {"Ta1": "6 Se (4 at 2.63 and 2 at 2.64 Å) and 2 Ta at 3.18 Å [TaSe₆ octahedron, angles 85 to 95°]", "Ta2": "6 Se (2 at 2.55, 2 at 2.65 and 2 at 2.79 Å) and 3 Ta (1 at 2.81 and 2 at 3.01 Å) [TaSe₆ octahedron, angles 73 to 113°]", "Ta3": "6 Se at 2.53 to 2.75 Å and 3 Ta (2 at 3.01 and 1 at 3.18 Å) [TaSe₆ octahedron, angles 80 to 108°]", "Se1": "4 Ta (1 at 2.64, 1 at 2.72 and 2 at 2.79 Å)", "Se2": "3 Ta (1 at 2.53 and 2 at 2.55 Å)", "Se3": "4 Ta at 2.58 to 2.75 Å"}, "lowest_mixture_of_other_formulas": [{"formula": "Ta7Se12", "space_group": "C2/m", "share_of_atoms": 0.731, "formation_energy_eV_per_atom": -0.907, "structure_is_by_analogy": true}, {"formula": "Ta3Se4", "space_group": "P6_3/m", "share_of_atoms": 0.269, "formation_energy_eV_per_atom": -0.84, "structure_is_by_analogy": true}], "energy_above_that_mixture_meV_per_atom": 31}, "notes_on_the_results": {"notes": ["Through its 6 Se, Ta1 shares faces with 2 Ta, and corners with 12 Ta (Ta–Se–Ta 123 to 127°). Through its 6 Se, Ta2 shares edges with 6 Ta, and corners with 4 Ta (Ta–Se–Ta 123 to 127°). Through its 6 Se, Ta3 shares a face with 1 Ta, edges with 6 Ta, and corners with 2 Ta (Ta–Se–Ta 124°).", "The relaxed crystal is itself among the listed phases, one built by analogy with a form of V₅Se₈.", "It has no gap, as the valence and conduction bands overlap, by at least 0.30 eV.", "With spin–orbit coupling it has no gap, as the valence and conduction bands overlap by at least 0.26 eV. Without it there is none, as they overlap by at least 0.30 eV. The two overlaps come from different k-points, so a change in them needn't all be the coupling's."]}, "run_times": {"relaxation_and_ground_state": ["The learned potential PET-MAD, first guess at the structure, which DFT may not use (13 atoms): 11 s on 4 vCPUs (AMD EPYC).", "r²SCAN single point, 2 runs (13 atoms): 16 s (5×5×5 k-mesh, light settings) and 26 s (32 k-points, spin-polarised) on 4 vCPUs (AMD EPYC).", "r²SCAN single point, 10 runs (spin-polarised): from 12 s (13 atoms, 120 k-points, light settings) to 70 s (26 atoms, 180 k-points) on 16 vCPUs, summing to 5.8 min.", "r²SCAN relaxation (13 atoms, 144 k-points, spin-polarised, 7 steps): 39 s on 16 vCPUs (AMD EPYC).", "r²SCAN single point with band energies, 3 runs (26 atoms, 180 k-points, spin-polarised): from 74 s (bands at 34 k-points) to 1.9 min (bands at 149 k-points) on 16 vCPUs (AMD EPYC), summing to 4.8 min.", "r²SCAN single point with density of states (26 atoms, 32 k-points, 256-point k-mesh for the density of states, spin-polarised): 39 s on 16 vCPUs (AMD EPYC).", "r²SCAN+SOC single point with density of states (26 atoms, 32 k-points, 256-point k-mesh for the density of states): 26 min on 16 vCPUs (AMD EPYC).", "r²SCAN+SOC single point with band energies (26 atoms, 32 k-points, bands at 13 k-points): 10 min on 16 vCPUs (AMD EPYC).", "Together these used 13 vCPU-hours."]}}